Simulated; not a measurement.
{"formula": "SrCaGe2", "space_group": "Pmc2_1", "property": "Bader charges", "method": {"name": "r²SCAN, with Bader's analysis of the density", "program": "our DFT code", "known_error": "In our tests on over 100 crystals, our DFT code's and VASP's mean charges of an element differed by 0.01 e in the median, and by about 0.3 e at most, in perchlorates, where our DFT code's match a calculation with all the electrons."}, "notes": ["A Bader charge is not an oxidation state: in a salt it's usually smaller, and in an alloy it also counts how the atoms share the space.", "Our own script averages the atoms' charges, and gives any maximum of the density on a bond between two like atoms of a non-metal or metalloid to those atoms.", "Electrons between the atoms, as in an electride, count as an atom's unless the density has a maximum there."], "values": {"mean_charges_e": {"Sr": 1.29, "Ca": 1.34, "Ge": -1.32}, "mean_basin_volumes_Å3": {"Sr": 20.8, "Ca": 16.2, "Ge": 34.9}}, "structure": {"cell": {"a": 4.082, "b": 6.016, "c": 8.697}, "sites": [["Sr", "2a", 0, 0.133, 0], ["Ca", "2b", 0.5, 0.367, 0.3626], ["Ge", "2a", 0, 0.3797, 0.6406], ["Ge", "2b", 0.5, 0.1405, 0.7182]], "relaxed_in": "r²SCAN", "starting_structure": "a calculated one from the Alexandria database"}, "ground_state": {"method": "r²SCAN", "program": "our DFT code", "energy_above_hull_meV_per_atom": 29, "magnetic_order": "none"}, "run_times": {"this_property": ["Our DFT code, r²SCAN single point with Bader charges (8 atoms, 420 k-points): 22 s on 4 vCPUs (AMD EPYC)."]}}